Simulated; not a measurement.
{"formula": "Ac3AlVS7", "space_group": "P6_3", "property": "altermagnetism and spin splitting", "method": {"name": "r²SCAN", "program": "dft", "known_error": "Its classing of a given order agreed with a second analysis for all 137 antiferromagnets in our tests, and r²SCAN overstated the largest splitting by 40% in the one metal that we set against photoemission (Yang et al., arXiv:2405.12575)."}, "notes": ["These values belong to the calculated collinear order, which may well not be the real one, and another order would have others.", "The remaining notes are on the crystal's structure and ground state.", "r²SCAN can choose the wrong magnetic order, or give one to a crystal that really has none."], "caution": "Some of these results are doubtful; see the notes after them.", "values": {"is_altermagnet": true, "largest_spin_moment_within_a_sphere_μB": 2.3, "wave_type": "g", "mean_splitting_in_the_top_1_eV_of_filled_states_eV": 0.004, "mean_splitting_in_the_bottom_1_eV_of_empty_states_eV": 0.02, "largest_splitting_in_those_filled_states_eV": 0.028, "is_clearly_below_other_sorts_of_order": false, "best_other_order_less_best_altermagnet_meV_per_magnetic_atom": 0.0}, "structure": {"cell": {"a": 10.619, "c": 6.048}, "sites": [["Al", "2b", "1/3", "2/3", 0], ["Ac", "6c", 0.132, 0.3728, 0.5781], ["V", "2a", 0, 0, 0.3552], ["S", "2b", "1/3", "2/3", 0.3654], ["S", "6c", 0.079, 0.2228, 0.1068], ["S", "6c", 0.1097, 0.5903, 0.8608]], "relaxed_in": "r²SCAN", "starting_structure": "a guess, made by putting other elements into another crystal's structure, and relaxing or resizing it with learned potentials"}, "ground_state": {"method": "r²SCAN", "program": "dft", "energy_above_hull_meV_per_atom": 0, "magnetic_order": "antiferromagnetic"}, "notes_on_the_results": {"notes": ["In the calculated order, spins are opposed in all of the V–V pairs at 3.02 Å. The real crystal's pattern can be another.", "It is an altermagnet, of g-wave type. No translation or inversion takes one spin's atoms to the other's, but a sixfold screw rotation does. So the two spins' bands are split, with a sign that changes across four surfaces through Γ. Of the orders that were searched, the best that isn't an altermagnet lies within 0.5 meV per V of it, which is too close to rank. That compares the best order of each sort on the structure and k-points of the search's rougher runs, and so leaves out what each gains by relaxing. The two oppose about the same shares of the near pairs of spins, so a list of orders by those shares may show them as one. An order that alternates from cell to cell is no altermagnet. For each of the 3 distinct ways to double the cell, the one that is most like this order was also run, with no atom moved from this order's own relaxed structure. The lowest of those, which alternates across the (100) planes, lies within 0.5 meV per V of it, which is too close to rank. The energy that is given for the best other order counts the lowest of the doubled cells too.", "The splittings leave out spin–orbit coupling, and are between each band and the same band of the other spin at its k-point. A mean splitting is over a mesh of 251 k-points that is skewed to keep off the planes where symmetry allows no splitting. The largest splitting found in the top 1 eV of the filled states is 0.028 eV, between −0.20 and −0.18 eV from the valence top, at a point near k = (0.25, 0.31, 0.3). Bands are paired in order of energy, which understates a splitting where they cross. Here k is in the reciprocal axes of the conventional cell.", "The remaining notes are on the crystal's structure and ground state.", "Without a U, the gap in r²SCAN of a compound with moments on an open d shell can be several times too narrow."]}, "run_times": {"this_property": ["r²SCAN single point with band energies (24 atoms, 96 k-points, bands at 125 k-points, spin-polarised): 11 min on 16 vCPUs (Intel Xeon).", "r²SCAN single point, 3 runs (48 atoms, 48 k-points, spin-polarised): 2.9 to 7.6 min each on 16 vCPUs (Intel Xeon), summing to 13 min.", "Together these used 6.4 vCPU-hours."]}}